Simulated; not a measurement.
{"formula": "SbSI", "space_group": "Pnma", "property": "the gap and the moments in a hybrid functional", "method": {"name": "a hybrid functional, starting from the crystal as relaxed in r²SCAN+rVV10", "program": "dft", "settings": {"hybrid": "B3LYP"}, "run_in": "B3LYP", "as_run": ["The DFT code calculated the crystal as relaxed in r²SCAN+rVV10, with no atom moved, in B3LYP, which has 20% exact exchange at every range, with parameters fitted to molecules."], "in_general": "Bands and any moments are made self-consistent in the hybrid from the ground state's magnetic order, with atoms held and without spin–orbit coupling. The less a crystal screens, the more exact exchange it needs. In our tests against 125 nonmagnetic solids' measured gaps, HSE06 was mostly nearer where PBE0 gave under 5 eV, which averaged 0.5 too wide. PBE0 was nearer above. Beyond 6.5 eV both fell short. The DFT code gives the levels and the moments, and our own scripts find the band edges among them.", "caveats": ["Spin–orbit coupling, which is left out, may narrow this gap. In our tests on 207 iodides, pooled over methods from PBE and r²SCAN to hybrids and G₀W₀, it took 0.2 eV off the gap in the median, and up to 0.5."]}, "notes": ["The DFT code calculated the crystal as relaxed in r²SCAN+rVV10, with no atom moved, in B3LYP, which has 20% exact exchange at every range, with parameters fitted to molecules."], "structure": {"cell": {"a": 8.633, "b": 4.087, "c": 10.227}, "sites": [["Sb", "4c", 0.1176, 0.25, 0.1238], ["S", "4c", 0.346, 0.25, 0.4548], ["I", "4c", 0.0088, 0.25, 0.6731]], "relaxed_in": "r²SCAN+rVV10", "starting_structure": "a measured one from the Crystallography Open Database"}, "values": {"band_gap_by_B3LYP_in_eV": 2.66}, "notes_on_the_results": {"notes": ["Band gap (B3LYP): 2.66 eV, indirect, from a point near k = (0, 0.2, 0) to a point near k = (0.33, 0, 0.44). The least direct gap is 2.78 eV, at a point near k = (0.25, 0, 0.38). Spin–orbit coupling, which is left out, may narrow this gap. In our tests on 207 iodides, pooled over methods from PBE and r²SCAN to hybrids and G₀W₀, it took 0.2 eV off the gap in the median, and up to 0.5. r²SCAN+rVV10's own gap is 1.88 eV, and its least direct gap is 1.96 eV. Here k is in the reciprocal axes of the conventional cell."]}, "run_times": {"this_calculation": ["B3LYP single point with band energies (12 atoms, 32 k-points, bands at 7 k-points): 3.2 min on 16 vCPUs (AMD EPYC)."]}}